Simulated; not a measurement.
{"formula": "Ca2Pt4CuGa3", "space_group": "P-4m2", "property": "electric field gradients and quadrupole couplings", "method": {"name": "r²SCAN", "program": "dft", "known_error": "These runs use's own PAW data, which differ from the ground state's."}, "notes": ["The gradients are for atoms at rest. Vzz is the tensor's principal value of largest size. A coupling is the size of eQVzz/h, for the isotope's tabulated quadrupole moment Q (Stone, IAEA, INDC(NDS)-0833, 2021). A site's number counts its element's sites in the structure's order.", "Spin–orbit coupling is left out, which can move the gradients at and beside Pt. In our tests it moved some heavy elements' by next to nothing, and Bi's in Bi₂Se₃ by over half."], "caution": "Some of these results are doubtful; see the notes after them.", "structure": {"cell": {"a": 4.099, "c": 10.839}, "sites": [["Ca", "2g", 0, 0.5, 0.2574], ["Pt", "1a", 0, 0, 0], ["Pt", "1b", 0.5, 0.5, 0], ["Pt", "2g", 0, 0.5, 0.639], ["Cu", "1c", 0.5, 0.5, 0.5], ["Ga", "1d", 0, 0, 0.5], ["Ga", "2g", 0, 0.5, 0.8654]], "relaxed_in": "r²SCAN", "starting_structure": "a calculated one from the Alexandria database"}, "values": {"sites": {"Ca": {"Vzz_1e21_V_per_m2": 1.46, "asymmetry": 0.18, "isotope": "43Ca", "quadrupole_coupling_size_MHz": 1.44, "highest_NQR_line_MHz": 0.307}, "Pt1": {"Vzz_1e21_V_per_m2": 12.0, "asymmetry": 0.0, "Vzz_axis": "along c"}, "Pt2": {"Vzz_1e21_V_per_m2": 12.0, "asymmetry": 0.0, "Vzz_axis": "along c"}, "Pt3": {"Vzz_1e21_V_per_m2": -16.0, "asymmetry": 0.13, "Vzz_axis": "along c (towards a neighbouring Ga)"}, "Cu": {"Vzz_1e21_V_per_m2": -0.36, "asymmetry": 0.0, "isotope": "63Cu", "quadrupole_coupling_size_MHz": 1.9, "highest_NQR_line_MHz": 0.948}, "Ga1": {"Vzz_1e21_V_per_m2": -1.98, "asymmetry": 0.0, "isotope": "69Ga", "quadrupole_coupling_size_MHz": 8.2, "highest_NQR_line_MHz": 4.1}, "Ga2": {"Vzz_1e21_V_per_m2": -6.74, "asymmetry": 0.02, "isotope": "69Ga", "quadrupole_coupling_size_MHz": 27.8, "highest_NQR_line_MHz": 13.9}}}, "ground_state": {"method": "r²SCAN", "program": "dft", "energy_above_hull_meV_per_atom": 15, "magnetic_order": "none"}, "notes_on_the_results": {"notes": ["By Löwdin's projections in the DFT code, Pt1's d orbitals hold 9.00 electrons, and dxy + dx²−y² − (dxz + dyz)/2 − dz² is −0.08, with z along the axis of Vzz; Pt2's d orbitals hold 9.01 electrons, and dxy + dx²−y² − (dxz + dyz)/2 − dz² is −0.08, with z along the axis of Vzz; Pt3's d orbitals hold 9.13 electrons, and dxy + dx²−y² − (dxz + dyz)/2 − dz² is +0.10, with z along the axis of Vzz. These counts move charge from anions to cations, so they compare only between sites with like neighbours, and to about 0.03 electron. A positive imbalance makes Vzz more positive, but uneven p orbitals, which aren't counted, often outweigh it.", "The gradient at Pt1, Pt2 and Pt3 is what is left of large parts that cancel.", "At Ca, Cu, Ga1 and Ga2, a coarser mesh of k-points may change the gradient by up to a quarter, or by 0.04 × 10²¹ V/m² where it is small.", "We haven't compared a gradient at Pt1, Pt2 and Pt3 with measurement, so the known error doesn't cover it."]}, "run_times": {"this_property": ["r²SCAN single point with electric field gradients (10 atoms, 2,250 k-points): 2.2 min on 4 vCPUs (Intel Xeon).", "r²SCAN single point with electric field gradients on a coarser k-mesh as a check (10 atoms, 968 k-points): 39 s on 4 vCPUs (Intel Xeon).", "r²SCAN single point (10 atoms, 486 k-points): 65 s on 4 vCPUs (Intel Xeon).", "Together these used 16 vCPU-minutes."]}}